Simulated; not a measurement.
{"formula": "V2Ni3Ru", "space_group": "Cmmm", "property": "magnetocrystalline anisotropy and orbital moments", "method": {"name": "r²SCAN with spin–orbit coupling, in the projected form, by second variation, summed by tetrahedra", "program": "dft", "known_error": "On 20 ferromagnetic metals in our tests, given their measured structures and orders, it had the measured easy direction for 16 and the anisotropy constant within a factor of two for 10, but another order can reverse its sign. r²SCAN has no unique form for spins that can tilt. On 60 random magnets with small cells, in the DFT code but with smearing, older PAW data and coarser k-meshes, the spin–orbit part in its multicollinear form, which we trust less, differed from the projected form's by a median of 21%, and had the other sign for 6. In the projected form, second variation came within 10% of self-consistent runs for 56 of the 58 of those that had both."}, "notes": ["In the calculated order, spins are opposed in all of the Ru–V pairs at 2.47 Å and in all of the V–V pairs at 2.60 Å. The real crystal's pattern can be another.", "The anisotropy is for 0 K, and includes the dipolar energy. We haven't tested the orbital moments against measurements."], "caution": "The crystal's structure or ground state is in some doubt; see the notes after the results.", "structure": {"cell": {"a": 3.54, "b": 10.712, "c": 3.721}, "sites": [["V", "4i", 0, 0.3386, 0], ["Ni", "2c", 0.5, 0, 0.5], ["Ni", "4j", 0, 0.1692, 0.5], ["Ru", "2a", 0, 0, 0]], "relaxed_in": "r²SCAN", "starting_structure": "a calculated one from the Alexandria database"}, "values": {"anisotropy_constant_MJ_per_m3": 0.025, "anisotropy_energy_meV_per_magnetic_atom": 0.0037, "easy_axis": "b", "hard_axis": "a", "direction_is_clear_of_the_k_point_error": true, "orbital_moments_μB": {"spins along b": {"V": -0.008, "Ru": 0.013}, "spins along c": {"V": -0.009, "Ru": 0.011}}}, "ground_state": {"method": "r²SCAN", "program": "dft", "energy_above_hull_meV_per_atom": 77, "magnetic_order": "antiferromagnetic"}, "notes_on_the_results": {"notes": ["Spin–orbit coupling is added to the collinear state by second variation. In r²SCAN the spin moments within atomic spheres are V ±0.48, Ru ±0.24 μB. The magnetic atoms are taken to be those of V and Ru.", "The easiest direction is b. Spins along c cost 0.0037 meV per magnetic atom more, and along a, the hardest, 0.0052. The barrier between the first two is K = 0.0251 MJ/m³, to within about 0.0055 from the k-points and how they are summed.", "In meV per magnetic atom, the energy along c less that along b is made of +0.0035 from spin–orbit coupling in second variation with smearing, +0.0012 from removing the smearing and −0.0010 from the dipolar fields between the atoms (without a sample's shape). Half the change in each element's spin–orbit energy is V +0.0023, Ni −0.0041, Ru +0.0057. That splits what two elements cause together equally between them, and would add up to the first part if second order were exact.", "Orbital moments are means over a site's atoms, projected on orthogonalised (Löwdin) atomic orbitals, in second variation, and positive where parallel to the atom's spin.", "The dipolar part is summed over the spin density of the run without spin–orbit coupling. It leaves out each atom's field on itself, taking an atom to be all the points that lie nearest to it. With touching spheres as the atoms, it would be −0.0011 meV per magnetic atom, in place of −0.0010.", "In its projected form, r²SCAN sees the spin density only along the direction that is being tested, so a tilt of the spins away from that direction has no exchange field.", "The finest k-mesh has 3,000 points. The directions' energies are summed on it by tetrahedra, which have no smearing but converge more slowly with the k-mesh. The density, the spin and orbital moments and the elements' shares have a Gaussian smearing of 0.1 eV. The PAW data and the cutoff, of 528 eV, are the defaults of the DFT code.", "The remaining notes are on the crystal's structure and ground state.", "DFT often gives a metal weak moments that the real one lacks, so this one's may not be real."]}, "run_times": {"this_property": ["r²SCAN single point (12 atoms, 375 k-points, spin-polarised): 42 s on 8 vCPUs (Intel Xeon).", "NumPy and SciPy, dipolar sum over the spin density: 5 s on 8 vCPUs (Intel Xeon).", "r²SCAN single point with force-theorem magnetic anisotropy, continued from the converged state (12 atoms, 375 k-points, 3,000-point k-mesh for the non-self-consistent bands, spin-polarised): 8.2 min on 8 vCPUs (Intel Xeon).", "Together these used 72 vCPU-minutes."]}}